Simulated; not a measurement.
{"formula": "GaAlAs2", "space_group": "P-4m2", "property": "a dopant's or impurity's charge states, levels and formation energy", "of": {"defect": "Nb on Ga's site"}, "series": ["Guests on Ga's site in GaAlAs2 (P-4m2)", "Nb on Ga's site in different crystals"], "results": {"r²SCAN": {"method": {"name": "r²SCAN supercell at one k-point, searched from several starting structures in PBEsol, corrected for its size, and set against HSE06's band edges, with the energies of the states that are stable or nearly so from a larger supercell of 96 atoms at four k-points", "program": "VASP 6.6.1 for the supercells and the alignment of the band edges, and our DFT code for the host's permittivities, gap in HSE06 and competing phases, with our own scripts for the search, the relaxations and the size correction", "known_error": "As it's run here, against 33 measured levels of 4d and 5d metals on a site (21 in Si or Ge), this method was 0.18 eV off on average, or 14% of the gap (35% at worst), and mostly too high, where guessing mid-gap is 26% off. Any that it didn't find in the gap (5) count as at its edge. That passed our mark. The tests of the method as it's run here weren't blind: the calculation, and our rules for which values count, were refined after results on those cases had been seen, though nothing was fitted to them. Formation energies were checked only for 8 interstitial 3d metals in Si, and were 0.43 eV (16%) from measured ones on average, and mostly too low.", "formation_energies": "They are VASP's, all shifted by under 0.01 eV, which is our DFT code's difference from it on single points at a charge of 0, each with its own elements. That is because VASP's PAW files here are lighter."}, "values": {"host_band_gap_in_HSE06_eV": 1.85, "stable_charges": [2, 1, 0], "transition_levels": [{"charges": "+2/+1", "above_valence_band_eV": 0.1, "below_conduction_band_eV": 1.75}, {"charges": "+1/0", "above_valence_band_eV": 0.56, "below_conduction_band_eV": 1.28}], "formation_energy_with_fermi_level_at_valence_band_top_eV": {"+2": 1.75, "+1": 1.84, "0": 2.41, "-1": 4.39, "-2": 6.51}, "formation_energy_with_fermi_level_in_mid_gap_eV": 2.41, "growth_for_these_energies": {"favours_the_defect": "most", "chemical_potentials_from_elements_at_0_K_eV": {"Nb": -1.35, "Ga": -0.67}, "in_equilibrium_with": ["solid GaAs from the Materials Project", "solid NbAs from the Materials Project"]}, "unpaired_electrons": {"+2": 0, "+1": 1, "0": 2}, "capture_of_a_carrier": {"check_of_the_relaxation_energy": {"method": "r²SCAN in VASP, on its own structures, corrected for each cell's size", "in_the_first_supercell_at_one_k_point_eV": 0.12, "in_96_atoms_with_four_k_points_eV": 0.12}, "charge_before": 1, "captures": "electron", "zero_phonon_line_eV": 1.28, "relaxation_energy_eV": 0.12, "mean_phonon_energy_meV": 35, "huang_rhys_factor": 3.6, "classical_barrier_to_nonradiative_capture_eV": 2.7, "emission_peak_if_radiative_eV": 1.16, "emission_width_at_300_K_eV": 0.2}}, "bader_charges": {"method": "Bader's partition of r²SCAN's density in our DFT code, on VASP's structures and spins, in units of e. They are usually much smaller than formal charges.", "by_the_cell's_charge": {"+2": {"guest": 1.48, "atom_that_it_replaces": 0.79, "nearest_neighbours": [{"element": "As", "count": 4, "mean_charge": -1.4, "in_the_perfect_crystal": -1.45}]}, "+1": {"guest": 1.38, "atom_that_it_replaces": 0.79, "nearest_neighbours": [{"element": "As", "count": 4, "mean_charge": -1.47, "in_the_perfect_crystal": -1.45}]}, "0": {"guest": 1.23, "atom_that_it_replaces": 0.79, "nearest_neighbours": [{"element": "As", "count": 4, "mean_charge": -1.55, "in_the_perfect_crystal": -1.45}]}}}, "second_code": {"method": "Our DFT code repeated the stable states in r²SCAN as single points on VASP's structures and spins, with its own PAW files and its own energies of the elements. It then searched each for a lower electronic state, with the spin free and the atoms held. The structures, the band edges, any change in a larger supercell and any hydrogen-like estimate are taken from the first calculation, so those aren't checked.", "levels_above_valence_band": {"(+2/+1)": {"VASP_eV": 0.1, "dft_eV": 0.1, "difference_as_percent_of_the_gap": -0.1}, "(+1/0)": {"VASP_eV": 0.56, "dft_eV": 0.57, "difference_as_percent_of_the_gap": 0.2}}, "formation_energy_from_the_elements_in_mid_gap": {"VASP_eV": 1.73, "dft_eV": 1.73, "difference_as_percent": 0.0}, "search_by_charge": {"+2": "It found no state more than 0.05 eV lower.", "+1": "It found no state more than 0.05 eV lower.", "0": "It found no state more than 0.05 eV lower."}}, "g0w0": {"method": "Our DFT code ran G₀W₀ from r²SCAN, without spin–orbit coupling, on the host's own cell, with a k-mesh of 4×4×3, and on the defect's closed shells, with the supercell's 48 sites and one k-point. A closed shell's quasiparticle gives the level with the atoms held, and our own code corrects that for the cell's size, taking its charge as a point. VASP's energy of the relaxation that follows is added where an electron leaves, and subtracted where one arrives. A level that takes several electrons at once is the mean of its steps. These levels weren't converged in the cell's size or checked against measurements, and a d or f level can depend strongly on the functional from which G₀W₀ starts.", "host's_gap_eV": 2.04, "levels": {"(+2/+1)": {"r²SCAN's_level_as_percent_of_HSE06's_gap": 5, "G₀W₀'s_level_above_its_valence_band_eV": 0.25, "as_percent_of_its_gap": 12, "steps": [{"from_charge": 2, "to_charge": 1, "G₀W₀'s_level_with_the_atoms_held_eV": 0.31, "r²SCAN's_relaxation_energy_eV": 0.09, "change_in_a_larger_supercell_eV": 0.04}]}}}}, "HSE06": {"method": {"name": "HSE06 supercell at one k-point, with the atoms relaxed from where r²SCAN left them after a search in PBEsol, and corrected for its size, with r²SCAN's changes of energy in a larger supercell of 96 atoms at four k-points", "program": "Our DFT code, after the semilocal runs in VASP 6.6.1, with our own scripts for the search, the relaxations and the size correction", "known_error": "As it's run here, against 33 measured levels of 4d and 5d metals on a site (21 in Si or Ge), this method was 0.12 eV off on average, or 10% of the gap (32% at worst), and mostly too high, where guessing mid-gap is 26% off. Any that it didn't find in the gap (6) count as at its edge. That passed our mark. The tests of the method as it's run here weren't blind: the calculation, and our rules for which values count, were refined after results on those cases had been seen, though nothing was fitted to them."}, "values": {"host_band_gap_eV": 1.85, "stable_charges": [1, 0], "transition_levels": [{"charges": "+1/0", "above_valence_band_eV": 0.5, "below_conduction_band_eV": 1.34}], "capture_of_a_carrier": {"check_of_the_relaxation_energy": {"method": "r²SCAN in VASP, on its own structures, corrected for each cell's size", "in_the_first_supercell_at_one_k_point_eV": 0.12, "in_96_atoms_with_four_k_points_eV": 0.12}, "charge_before": 1, "captures": "electron", "zero_phonon_line_eV": 1.34, "relaxation_energy_eV": 0.15, "mean_phonon_energy_meV": 33, "huang_rhys_factor": 4.5, "classical_barrier_to_nonradiative_capture_eV": 2.43, "emission_peak_if_radiative_eV": 1.2, "emission_width_at_300_K_eV": 0.22}}}, "DD-RSH-CAM": {"method": {"name": "DD-RSH-CAM supercell at one k-point, with the atoms relaxed from where r²SCAN left them after a search in PBEsol, and corrected for its size, with r²SCAN's changes of energy in a larger supercell of 96 atoms at four k-points", "program": "Our DFT code, after the semilocal runs in VASP 6.6.1, with our own scripts for the search, the relaxations and the size correction", "known_error": "As it's run here, against 31 measured levels of 4d and 5d metals on a site (21 in Si or Ge), this method was 0.17 eV off on average, or 13% of the gap (32% at worst), and mostly too high, where guessing mid-gap is 25% off. Any that it didn't find in the gap (6) count as at its edge. That passed our mark. It gave no value for 2 more. The tests of the method as it's run here weren't blind: the calculation, and our rules for which values count, were refined after results on those cases had been seen, though nothing was fitted to them."}, "values": {"host_band_gap_eV": 2.01, "stable_charges": [2, 1, 0, -1], "transition_levels": [{"charges": "+2/+1", "above_valence_band_eV": 0.02, "below_conduction_band_eV": 1.99}, {"charges": "+1/0", "above_valence_band_eV": 0.5, "below_conduction_band_eV": 1.51}, {"charges": "0/-1", "above_valence_band_eV": 2.0, "below_conduction_band_eV": 0.01}], "capture_of_a_carrier": {"check_of_the_relaxation_energy": {"method": "r²SCAN in VASP, on its own structures, corrected for each cell's size", "in_the_first_supercell_at_one_k_point_eV": 0.12, "in_96_atoms_with_four_k_points_eV": 0.12}, "charge_before": 1, "captures": "electron", "zero_phonon_line_eV": 1.51, "relaxation_energy_eV": 0.14, "mean_phonon_energy_meV": 34, "huang_rhys_factor": 4.1, "classical_barrier_to_nonradiative_capture_eV": 3.36, "emission_peak_if_radiative_eV": 1.37, "emission_width_at_300_K_eV": 0.21}}}}, "agreement": "The functionals r²SCAN, HSE06 and DD-RSH-CAM agree that this defect can turn positive (a donor level), but not on whether it can also turn negative (an acceptor level): in r²SCAN it is stable at a charge of +2, +1 and 0; in HSE06 at +1 and 0; in DD-RSH-CAM at +2, +1, 0 and −1. A level counts here however deep it is, and needn't dope the crystal. Of the levels that can be compared, (+1/0) differs most: r²SCAN, HSE06 and DD-RSH-CAM put it 30%, 27% and 25% of the way up their gaps, and differ by 5% of the gap. These results aren't independent: the hybrids start from r²SCAN's structures and spins, or from each other's, and try no other charge, and r²SCAN takes HSE06's band edges.", "formation_energy_from_the_elements_in_mid_gap": {"about": "The guest comes from its element at 0 K, and any atom that it replaces returns to its own, so no compound limits their chemical potentials. The Fermi level is in the middle of HSE06's gap, and each method has its own lowest charge there. The elements have r²SCAN's structures and magnetic orders in each method, but for weak moments and moves worth under 0.05 eV, and any change that r²SCAN found in a larger supercell is added in each. Unless it's noted otherwise, the r²SCAN and rev-vdW-DF2 values are VASP's, shifted by our DFT code's difference from it on single points in r²SCAN. The HSE06 value comes from the same code and supercells as its levels, with no dispersion forces. The rev-vdW-DF2 value comes from single points in VASP on r²SCAN's structures and spins, at each charge within 0.5 eV of the lowest in r²SCAN. HSE06's and rev-vdW-DF2's formation energies haven't been checked against measurements. HSE06's value rests on elemental Nb, and a hybrid is poorly suited to a metal with partly filled d bands.", "r²SCAN": {"program": "VASP, shifted towards our DFT code", "charge": 0, "energy_eV": 1.73}, "HSE06": {"program": "our DFT code", "charge": 0, "energy_eV": 1.77, "by_charge_with_fermi_level_at_valence_band_top_eV": {"+1": 1.26, "0": 1.77}}, "rev-vdW-DF2": {"program": "VASP, shifted towards our DFT code", "charge": 0, "energy_eV": 2.18}, "agreement": {"on_the_sign": "they agree", "spread_eV": 0.45, "spread_as_percent_of_the_mean_size": 24}}, "explaining_quantities": {"about": "These are for the first supercell, and the charges that came out stable, except those whose energy is only an estimate. Each functional relaxes from the last one's structure, and stops once it's predicted to gain under 8 meV more (16 in r²SCAN, after its first step), so distances may be a few hundredths of an Å off its own minimum, or still the last one's. One k-point can split bonds that should be equal, by as much as 6% for a soft centre in a narrow gap, and so a splitting of that size doesn't show a real distortion. A guest's move off its site may be false too. Orbitals are Kohn–Sham ones at the supercell's one k-point, which misses the band edges, and count from that functional's own valence-band top with no correction for the cell's charge, so they aren't transition levels. The nearest atoms needn't all be bonded.", "host_band_edges_on_r²SCAN's_structure_with_the_mean_potentials_aligned": {"r²SCAN": {"valence_band_top_eV": 0.0, "conduction_band_bottom_eV": 1.45}, "HSE06": {"valence_band_top_eV": -0.2, "conduction_band_bottom_eV": 1.65}}, "host_static_permittivity_in_r²SCAN_principal_values": [11.8, 11.8, 11.8], "r²SCAN": {"moments_and_shares": "within VASP's atomic spheres", "nearest_atoms_of_the_replaced_atom_Å": {"As": [2.46, 2.46, 2.46, 2.46]}, "by_charge": {"+2": {"nearest_atoms_Å": {"As": [2.5, 2.5, 2.51, 2.51]}, "guest_off_its_site_Å": 0.04, "largest_move_of_a_host_atom_Å": 0.12, "the_cell's_moment_μB": 0, "highest_filled_orbital": {"eV": -0.35, "percent_on_the_guest": 4}, "lowest_empty_orbital": {"eV": 0.44, "percent_on_the_guest": 70}}, "+1": {"nearest_atoms_Å": {"As": [2.52, 2.53, 2.53, 2.53]}, "guest_off_its_site_Å": 0.03, "largest_move_of_a_host_atom_Å": 0.09, "the_cell's_moment_μB": 1, "moment_on_the_guest_μB": 0.73, "highest_filled_orbital": {"eV": 0.1, "percent_on_the_guest": 67}, "lowest_empty_orbital": {"eV": 0.63, "percent_on_the_guest": 76}}, "0": {"nearest_atoms_Å": {"As": [2.55, 2.56, 2.56, 2.56]}, "guest_off_its_site_Å": 0.03, "largest_move_of_a_host_atom_Å": 0.11, "the_cell's_moment_μB": 2, "moment_on_the_guest_μB": 1.35, "highest_filled_orbital": {"eV": 0.46, "percent_on_the_guest": 76}, "lowest_empty_orbital": {"eV": 1.7, "percent_on_the_guest": 49}}}}, "HSE06": {"moments_and_shares": "Hirshfeld's and Voronoi's, in our DFT code", "nearest_atoms_of_the_replaced_atom_Å": {"As": [2.46, 2.46, 2.46, 2.46]}, "by_charge": {"+1": {"nearest_atoms_Å": {"As": [2.5, 2.5, 2.5, 2.51]}, "guest_off_its_site_Å": 0.03, "largest_move_of_a_host_atom_Å": 0.07, "the_cell's_moment_μB": 1, "moment_on_the_guest_μB": 0.82, "highest_filled_orbital": {"eV": -0.11, "percent_on_the_guest": 44}, "lowest_empty_orbital": {"eV": 1.13, "percent_on_the_guest": 57}}, "0": {"nearest_atoms_Å": {"As": [2.53, 2.54, 2.54, 2.54]}, "guest_off_its_site_Å": 0.02, "largest_move_of_a_host_atom_Å": 0.09, "the_cell's_moment_μB": 2, "moment_on_the_guest_μB": 1.56, "highest_filled_orbital": {"eV": 0.24, "percent_on_the_guest": 54}, "lowest_empty_orbital": {"eV": 2.06, "percent_on_the_guest": 29}}}}, "DD-RSH-CAM": {"moments_and_shares": "Hirshfeld's and Voronoi's, in our DFT code", "nearest_atoms_of_the_replaced_atom_Å": {"As": [2.46, 2.46, 2.47, 2.47]}, "by_charge": {"+2": {"nearest_atoms_Å": {"As": [2.48, 2.48, 2.48, 2.48]}, "guest_off_its_site_Å": 0.05, "largest_move_of_a_host_atom_Å": 0.12, "the_cell's_moment_μB": 0, "highest_filled_orbital": {"eV": -0.39, "percent_on_the_guest": 2}, "lowest_empty_orbital": {"eV": 1.01, "percent_on_the_guest": 52}}, "+1": {"nearest_atoms_Å": {"As": [2.51, 2.51, 2.51, 2.51]}, "guest_off_its_site_Å": 0.03, "largest_move_of_a_host_atom_Å": 0.08, "the_cell's_moment_μB": 1, "moment_on_the_guest_μB": 0.85, "highest_filled_orbital": {"eV": -0.19, "percent_on_the_guest": 40}, "lowest_empty_orbital": {"eV": 1.24, "percent_on_the_guest": 56}}, "0": {"nearest_atoms_Å": {"As": [2.52, 2.53, 2.53, 2.53]}, "guest_off_its_site_Å": 0.02, "largest_move_of_a_host_atom_Å": 0.08, "the_cell's_moment_μB": 2, "moment_on_the_guest_μB": 1.57, "highest_filled_orbital": {"eV": 0.12, "percent_on_the_guest": 51}, "lowest_empty_orbital": {"eV": 2.16, "percent_on_the_guest": 28}}, "-1": {"nearest_atoms_Å": {"As": [2.53, 2.54, 2.55, 2.55]}, "guest_off_its_site_Å": 0.05, "largest_move_of_a_host_atom_Å": 0.12, "the_cell's_moment_μB": 3, "moment_on_the_guest_μB": 1.96, "highest_filled_orbital": {"eV": 1.56, "percent_on_the_guest": 34}, "lowest_empty_orbital": {"eV": 2.44, "percent_on_the_guest": 11}}}}}, "structure": {"host": {"relaxed_in": "r²SCAN", "relaxed_by": "our DFT code", "cell": {"a": 4.014, "c": 5.669}, "sites": [["Ga", "1a", 0, 0, 0], ["Al", "1c", 0.5, 0.5, 0.5], ["As", "2g", 0, 0.5, 0.2507]], "starting_structure": "an ordered model of a disordered alloy, made by putting other elements into a structure from the Materials Project or the Crystallography Open Database and relaxing it with the learned potential PET-OMat"}, "defect_in_r²SCAN": {"supercell_vectors_Å": [[-4.014, -8.028, -5.669], [4.014, -8.028, 5.669], [-8.028, 4.014, 5.669]], "the_16_nearest_atoms_from_the_guest_by_charge_Å": {"+2": [["As", 2.03, -0.02, -1.45], ["As", 0.0, -2.08, 1.39], ["As", -2.04, -0.01, -1.45], ["As", 0.01, 2.08, 1.39], ["Al", -2.04, 1.99, 2.83], ["Al", 2.06, 1.99, 2.83], ["Al", 2.06, -2.01, 2.82], ["Al", -2.05, -2.03, 2.83], ["Al", -1.99, 2.05, -2.9], ["Al", -1.98, -2.06, -2.9], ["Al", 2.01, 2.04, -2.91], ["Al", 2.0, -2.07, -2.9], ["Ga", 4.09, -0.02, 0.03], ["Ga", -4.09, -0.01, 0.02], ["Ga", 0.02, 4.09, -0.11], ["Ga", 0.02, -4.1, -0.1]], "+1": [["As", 0.01, -2.1, 1.4], ["As", 0.01, 2.09, 1.41], ["As", 2.08, -0.01, -1.44], ["As", -2.07, 0.0, -1.45], ["Al", 2.05, 2.0, 2.82], ["Al", -2.03, 2.01, 2.84], ["Al", -2.03, -2.02, 2.83], ["Al", 2.05, -2.01, 2.83], ["Al", -2.0, 2.03, -2.89], ["Al", -1.99, -2.03, -2.89], ["Al", 2.02, 2.02, -2.88], ["Al", 2.01, -2.04, -2.88], ["Ga", 0.01, 4.07, -0.07], ["Ga", -4.07, -0.01, 0.01], ["Ga", 0.02, -4.08, -0.07], ["Ga", 4.09, 0.0, 0.01]], "0": [["As", 0.01, 2.09, 1.46], ["As", 0.0, -2.1, 1.46], ["As", -2.08, -0.01, -1.5], ["As", 2.08, -0.01, -1.5], ["Al", -2.02, 2.02, 2.84], ["Al", 2.03, -2.03, 2.83], ["Ga", 0.0, 4.03, -0.04], ["Al", 2.03, 2.03, 2.83], ["Al", -2.02, -2.03, 2.84], ["Ga", 0.01, -4.04, -0.03], ["Ga", 4.05, 0.0, -0.01], ["Ga", -4.05, -0.01, -0.02], ["Al", -2.02, 2.01, -2.88], ["Al", -2.02, -2.03, -2.88], ["Al", 2.02, -2.03, -2.88], ["Al", 2.03, 2.01, -2.89]]}}}, "notes": {"on all the methods": ["Charges from +2 to −4 were calculated, in a supercell of 48 atoms whose images lie 10.6 Å apart. There, at one mean-value k-point, away from Γ, VASP relaxed 57 defect structures with PBEsol, and then, with r²SCAN, the best at each charge that the defect held. A relaxation stops, often at its first step in the second functional, once it is predicted to gain under 4 meV more in the first or 8 meV in the second (16 after its first step), and that gain is counted. One that runs out of steps may have up to 50 meV left. The size correction (after Kumagai and Oba) uses a static permittivity of 11.8. Of the structures in PBEsol, 16 began from random distortions, at charges of +2, +1, 0 and −1. Where PBEsol left other forms near the best there, the lowest few were relaxed in r²SCAN too. Last, three in PBEsol began from the best structure of a nearby charge, which led to a lower state at a charge of −2. That stage, with its finds carried to nearby charges, lowered the first supercell's own state by 0.51 eV at −2.", "Only the nearest neighbours are listed, so longer bonds may be left out.", "Every value leaves out spin–orbit coupling, which in r²SCAN narrows the host's gap by 0.10 eV (7%).", "The host was relaxed with its symmetry kept. On a coarser k-mesh that both codes took, VASP's gap with the supercell's PAW files differs from our DFT code's in HSE06 by −0.003 eV (−0.2%), and in DD-RSH-CAM by −0.003 eV (−0.2%).", "DD-RSH-CAM's share of exact exchange comes from the electronic permittivity in r²SCAN, and wasn't made self-consistent. Fitted to the screening in the random-phase approximation on r²SCAN's bands, its inverse range is 1.20 Å⁻¹.", "The search can still miss a lower structure. In 91 settled defects of a random sample, twelve further random starting structures at each charge that they held lowered the least energy at some Fermi level by over 0.1 eV in 11, in r²SCAN's first supercell. The median of those falls was 0.4 eV (17% of the gap), and the largest 1.9 eV. Counting unstable charges too, 27 of 424 states fell by over 0.1 eV. This record's values include no such further random structures.", "To scale any error here, 0.1 eV is 5.4% of this crystal's gap in HSE06. The tests and other runs of ours that the methods' notes cite mostly used earlier builds of the programs."], "on r²SCAN": ["Aligned by the mean electrostatic potential, HSE06's valence-band top lies 0.20 eV below r²SCAN's, and its conduction-band bottom 0.19 eV above r²SCAN's, whose gap is 1.45 eV with the supercell's settings. Unless it is said below, a deep level stays put while those edges move, so its depth changes by that edge's shift.", "With r²SCAN, VASP also relaxed the states that are stable or nearly so in a larger supercell, of 96 atoms whose images lie 13.9 Å apart, and corrected them likewise. That changed their energies by +0.08 eV at +2, +0.11 eV at +1 and +0.10 eV at 0. In that cell they and the perfect crystal were last relaxed with four k-points in place of one, which by itself changed their energies by up to 0.09 eV. One more state was run in that cell, but at a charge of −1, a carrier that was held in the first cell didn't stay localised there by our test, which can be too strict, so its energy is less sure. The results include those changes, while the structures and the relaxation that follows a capture are the first cell's. Any other charge takes the change of the nearest one that was repeated. Counting from the valence-band top, the first cell alone gave (+2/+1) at 0.06 eV; (+1/0) at 0.58 eV.", "No negative state was found to be stable in the gap (though the crossing (0/−1) lies only 0.13 eV inside the conduction band).", "At a charge of +2, it has 4 As at 2.50 Å, where Ga had 4 As at 2.46 Å. At a charge of +1, with one unpaired electron and 82% of the atoms' spin on one Nb, it has 4 As at 2.53 Å, where Ga had 4 As at 2.46 Å. At a charge of 0, with two unpaired electrons and 85% of the atoms' spin on one Nb, it has 4 As at 2.56 Å, where Ga had 4 As at 2.46 Å.", "These energies put the crystal 4 meV per atom above its competing phases of other formulas, which is within the functional's error, so it is taken as level with them, which narrows the chemical potentials' range or fixes them.", "At a charge of +1 the defect can capture an electron from the conduction-band bottom, which frees 1.28 eV. The atoms then move, by 1.4 amu^½ Å in mass-weighted distance, and give 0.12 eV to phonons, so the emission peaks at 1.16 eV. Of that relaxation, 0.04 eV is the correction for the cell's size, mostly for the ions' polarisation beyond it. The motion and its forces are only those within the cell. By the forces that set off that motion, the phonons' mean energy is 35 meV, and so the Huang–Rhys factor is 3.6. That makes the band 0.15 eV wide at half its height in the cold, and 0.20 eV at 300 K. The two states' parabolas cross 2.7 eV up, which is the classical barrier to capture without light. Any error in HSE06's gap passes into these energies. Stiff modes rule the phonons' mean energy, so the Huang–Rhys factor is a lower bound. This isn't the light of a transition within Nb's own d or f shells, which wasn't calculated. In our tests of an earlier version of this method in GaN, emission peaks were 0.15 to 0.9 eV too low, or 4 to 26% of its gap.", "Where Nb has a partly filled d or f shell, its levels are less sure, since r²SCAN misplaces such a shell. That near the valence-band top, and at so high a charge, (+2/+1) may not lie in the gap at all, given the error of the correction for the cell's size.", "With the Fermi level at the valence-band top, the formation energy is 9.01 eV at a charge of −3 and 12.04 eV at −4. By these runs those charges are never stable, and in a larger cell the defect may not keep them.", "The level (+2/+1) lies inside r²SCAN's own valence band, and would leave the gap if it moved with that edge to HSE06's.", "The chemical potentials rest on energies at 0 K in r²SCAN, by our DFT code, of the elements, the host and any competing phases, each relaxed within its symmetry and searched for lower magnetic states in small cells. Those phases were picked from lists of known and predicted crystals by earlier calculations and learned potentials' estimates, so one may have been missed. Unmeasured cells that seem to be only the host with a little of the guest weren't counted.", "The formation energy depends only on the difference between the two chemical potentials, and other pairs may give the same."], "on HSE06": ["Our DFT code then relaxed the perfect cell and nine of the defect's structures in HSE06, on the same lattice. The perfect cell's atoms hardly moved. The valence-band top and the gap of 1.85 eV are HSE06's by our DFT code for the crystal's own cell, whose atoms were relaxed likewise, but on a k-mesh and with its symmetry kept. That hardly changed the gap.", "At each structure's end our DFT code searched for a lower electronic state, with the net spin free. The atoms were held in that search, so it can miss a state that is lower only once they have moved. For the states that count it found none more than 0.03 eV lower.", "With r²SCAN, VASP also relaxed the states that are stable or nearly so in a larger supercell, of 96 atoms whose images lie 13.9 Å apart, and corrected them likewise. That changed their energies by +0.08 eV at +2, +0.11 eV at +1 and +0.10 eV at 0. In that cell they and the perfect crystal were last relaxed with four k-points in place of one, which by itself changed their energies by up to 0.09 eV. One more state was run in that cell, but at a charge of −1, a carrier that was held in the first cell didn't stay localised there by our test, which can be too strict, so its energy is less sure. HSE06 wasn't run in that cell, and its energies at those charges are given the same changes. Any other charge takes the change of the nearest one that was repeated.", "As the Fermi level rises through the gap, the defect's charge goes from +1 to 0. (+1/0) lies 0.50 eV above the valence-band top and 1.34 eV below the conduction-band bottom. No negative state was found to be stable in the gap (though the crossing (0/−1) lies only 0.11 eV inside the conduction band).", "Counting from the valence-band top, the study from r²SCAN's energies, in the same gap, has (+2/+1) at 0.10 eV; (+1/0) at 0.56 eV.", "At a charge of +1, with one unpaired electron and 82% of the atoms' spin on one Nb, it has 4 As at 2.50 Å, where Ga had 4 As at 2.46 Å. At a charge of 0, with two unpaired electrons and 78% of the atoms' spin on one Nb, it has 4 As at 2.54 Å, where Ga had 4 As at 2.46 Å.", "The defect's own relaxation in HSE06 gained 0.01 eV at +2, 0.01 eV at +1, 0.01 eV at 0, 0.01 eV at −1, 0.02 eV at −2, 0.00 eV at −3 and 0.01 eV at −4.", "At a charge of +1 the defect can capture an electron from the conduction-band bottom, which frees 1.34 eV. The atoms then move, by 1.6 amu^½ Å in mass-weighted distance, and give 0.15 eV to phonons, so the emission peaks at 1.20 eV. Of that relaxation, 0.04 eV is the correction for the cell's size, mostly for the ions' polarisation beyond it. The motion and its forces are only those within the cell. By the forces that set off that motion, the phonons' mean energy is 33 meV, and so the Huang–Rhys factor is 4.5. That makes the band 0.16 eV wide at half its height in the cold, and 0.22 eV at 300 K. The two states' parabolas cross 2.4 eV up, which is the classical barrier to capture without light. Any error in HSE06's gap passes into these energies. Stiff modes rule the phonons' mean energy, so the Huang–Rhys factor is a lower bound. This isn't the light of a transition within Nb's own d or f shells, which wasn't calculated. This hybrid's light, as it's calculated here, wasn't checked against measurement.", "Where Nb has a partly filled d or f shell, its levels are less sure, since its starting structures and spins come from semilocal functionals, and a hybrid too can misplace such a shell."], "on DD-RSH-CAM": ["Our DFT code then relaxed the perfect cell and nine of the defect's structures in DD-RSH-CAM, on the same lattice. The perfect cell's atoms moved by up to 0.01 Å, which gained 0.01 eV, and the defect's structures were given the same moves beforehand. The valence-band top and the gap of 2.01 eV are DD-RSH-CAM's by our DFT code for the crystal's own cell, whose atoms were relaxed likewise, but on a k-mesh and with its symmetry kept. That narrowed the gap by 0.01 eV. DD-RSH-CAM's share of exact exchange falls from 100% at short range to 10% at long range, which is the inverse of the crystal's electronic permittivity, and is half way between at 0.4 Å.", "At each structure's end our DFT code searched for a lower electronic state, with the net spin free. The atoms were held in that search, so it can miss a state that is lower only once they have moved. For the states that count it found none more than 0.03 eV lower.", "With r²SCAN, VASP also relaxed the states that are stable or nearly so in a larger supercell, of 96 atoms whose images lie 13.9 Å apart, and corrected them likewise. That changed their energies by +0.08 eV at +2, +0.11 eV at +1 and +0.10 eV at 0. In that cell they and the perfect crystal were last relaxed with four k-points in place of one, which by itself changed their energies by up to 0.09 eV. One more state was run in that cell, but at a charge of −1, a carrier that was held in the first cell didn't stay localised there by our test, which can be too strict, so its energy is less sure. DD-RSH-CAM wasn't run in that cell, and its energies at those charges are given the same changes. Any other charge takes the change of the nearest one that was repeated.", "As the Fermi level rises through the gap, the defect's charge goes from +2 to +1, then 0, then −1. (+2/+1) lies 0.02 eV above the valence-band top and 1.99 eV below the conduction-band bottom. (+1/0) lies 0.50 eV above the valence-band top and 1.51 eV below the conduction-band bottom. (0/−1) lies 2.00 eV above the valence-band top and 0.01 eV below the conduction-band bottom.", "Counting from the valence-band top, the study from r²SCAN's energies, in HSE06's gap of 1.8 eV, has (+2/+1) at 0.10 eV; (+1/0) at 0.56 eV. That puts (+2/+1) 1.75 eV and (+1/0) 1.28 eV below HSE06's conduction-band bottom.", "At a charge of +2, it has 4 As at 2.48 Å, where Ga had 4 As at 2.46 Å. At a charge of +1, with one unpaired electron and 85% of the atoms' spin on one Nb, it has 4 As at 2.51 Å, where Ga had 4 As at 2.46 Å. At a charge of 0, with two unpaired electrons and 78% of the atoms' spin on one Nb, it has 4 As at 2.53 Å, where Ga had 4 As at 2.46 Å. At a charge of −1, with three unpaired electrons and 65% of the atoms' spin on one Nb, it has 4 As at 2.54 Å, where Ga had 4 As at 2.46 Å.", "The defect's own relaxation in DD-RSH-CAM gained 0.03 eV at +2, 0.02 eV at +1, 0.01 eV at 0, 0.01 eV at −1, 0.03 eV at −2, 0.02 eV at −3 and 0.03 eV at −4.", "At a charge of +1 the defect can capture an electron from the conduction-band bottom, which frees 1.51 eV. The atoms then move, by 1.7 amu^½ Å in mass-weighted distance, and give 0.14 eV to phonons, so the emission peaks at 1.37 eV. Of that relaxation, 0.04 eV is the correction for the cell's size, mostly for the ions' polarisation beyond it. The motion and its forces are only those within the cell. By the forces that set off that motion, the phonons' mean energy is 34 meV, and so the Huang–Rhys factor is 4.1. That makes the band 0.16 eV wide at half its height in the cold, and 0.21 eV at 300 K. The two states' parabolas cross 3.4 eV up, which is the classical barrier to capture without light. Any error in DD-RSH-CAM's gap passes into these energies. Stiff modes rule the phonons' mean energy, so the Huang–Rhys factor is a lower bound. This isn't the light of a transition within Nb's own d or f shells, which wasn't calculated. This hybrid's light, as it's calculated here, wasn't checked against measurement.", "Where Nb has a partly filled d or f shell, its levels are less sure, since its starting structures and spins come from semilocal functionals, and a hybrid too can misplace such a shell. That near the valence-band top, and at so high a charge, (+2/+1) may not lie in the gap at all, given the error of the correction for the cell's size.", "The level (0/−1) lies so near the conduction-band bottom that the charge −1 may not be stable."]}, "run_times": ["HSE06 single point, with a search for lower states, in our DFT code, 2 runs (48 atoms): 100 to 114 s each on 8 vCPUs (AMD EPYC).", "HSE06 relaxation, with a search for lower states, in our DFT code, 10 runs (48 atoms): 65 to 865 s each on 8 vCPUs (AMD EPYC, Intel Xeon).", "HSE06 band edges of the host in our DFT code (4 atoms): 5 s on 16 vCPUs (AMD EPYC).", "HSE06 relaxation of the host's own cell in our DFT code (4 atoms): 9 s on 8 vCPUs (AMD EPYC).", "HSE06 band edges of the host in our DFT code (4 atoms): 15 s on 8 vCPUs (Intel Xeon).", "DD-RSH-CAM single point, with a search for lower states, in our DFT code, 2 runs (48 atoms): 183 to 225 s each on 8 vCPUs (AMD EPYC).", "DD-RSH-CAM relaxation, with a search for lower states, in our DFT code, 10 runs (48 atoms): 120 to 1,091 s each on 8 vCPUs (AMD EPYC, Intel Xeon).", "DD-RSH-CAM band edges of the host in our DFT code (4 atoms): 6 s on 16 vCPUs (AMD EPYC).", "DD-RSH-CAM relaxation of the host's own cell in our DFT code (4 atoms): 11 s on 8 vCPUs (AMD EPYC).", "DD-RSH-CAM band edges of the host in our DFT code (4 atoms): 22 s on 8 vCPUs (Intel Xeon).", "HSE06 single point of a reference in our DFT code, 2 runs (1 to 4 atoms): 20 to 23 s each on 8 vCPUs (AMD EPYC).", "r²SCAN single point, with a search for lower states, in our DFT code, 4 runs (48 atoms): 27 to 72 s each on 8 vCPUs (AMD EPYC).", "r²SCAN single point of a reference in our DFT code, 2 runs (1 to 4 atoms): 4 s each on 8 vCPUs (AMD EPYC).", "G₀W₀ of the host in our DFT code (4 atoms): 7 s on 16 vCPUs (AMD EPYC).", "G₀W₀ of a doped supercell in our DFT code (48 atoms): 52 s on 16 vCPUs (AMD EPYC)."]}